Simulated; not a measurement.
{"formula": "Li8Nb2O9", "space_group": "P-1", "property": "point defect", "of": {"defect": "Nb vacancy", "site_is_one_of": [["Nb", "2i", 0.0065, 0.3735, 0.3498], ["Nb", "2i", 0.1413, 0.1245, 0.8565], ["Nb", "2i", 0.2426, 0.1274, 0.6385], ["Nb", "2i", 0.3924, 0.6237, 0.8553]]}, "method": {"name": "r²SCAN supercell at one k-point, searched from several starting structures in PBEsol, corrected for its size, and set against HSE06's band edges", "program": "VASP 6.6.1, with our DFT code for the band edges and the permittivity, and pydefect 0.10.1 for the correction"}, "notes": ["Charges from +3 to −5 were calculated, in a supercell of 152 atoms whose images lie 8.8 Å apart. There, at one mean-value k-point, away from Γ, VASP relaxed 90 defect structures with PBEsol, and then, with r²SCAN, the best at each charge that the defect held. A relaxation stops, often at its first step in the second functional, once it is predicted to gain under 4 meV more in the first or 8 meV in the second, and that gain is counted. One that runs out of steps may have up to 50 meV left. The size correction (after Kumagai and Oba) uses a static permittivity of 18 to 21 by axis. Of the four sites that Nb has, only three were calculated.", "The remaining notes are on the crystal's structure and ground state.", "In a wide-gap oxide of Ti, V, Nb, Ta, Mo or W, the gap in r²SCAN is typically 0 to 15% below the measured edge of absorption, by our tests."], "caution": "Some of these results are doubtful; see the notes after them.", "values": {"stable_charges": null, "transition_levels": null}, "structure": {"cell": {"a": 5.845, "b": 8.763, "c": 15.144, "alpha": 87.15, "beta": 79.16, "gamma": 70.65}, "sites": [["Li", "2i", 0.0216, 0.1257, 0.0429], ["Li", "2i", 0.0672, 0.6216, 0.462], ["Li", "2i", 0.0913, 0.8776, 0.7368], ["Li", "2i", 0.0957, 0.4083, 0.1429], ["Li", "2i", 0.1705, 0.6239, 0.2383], ["Li", "2i", 0.1751, 0.8702, 0.5372], ["Li", "2i", 0.2056, 0.3732, 0.9605], ["Li", "2i", 0.2445, 0.909, 0.3459], ["Li", "2i", 0.2856, 0.6274, 0.0498], ["Li", "2i", 0.2897, 0.3758, 0.7625], ["Li", "2i", 0.3297, 0.1289, 0.4456], ["Li", "2i", 0.3684, 0.8394, 0.1599], ["Li", "2i", 0.416, 0.3789, 0.5235], ["Li", "2i", 0.4395, 0.8771, 0.9781], ["Li", "2i", 0.4496, 0.1246, 0.261], ["Li", "2i", 0.4741, 0.6589, 0.6483], ["Nb", "2i", 0.0065, 0.3735, 0.3498], ["Nb", "2i", 0.1413, 0.1245, 0.8565], ["Nb", "2i", 0.2426, 0.1274, 0.6385], ["Nb", "2i", 0.3924, 0.6237, 0.8553], ["O", "2i", 0.0229, 0.3555, 0.8567], ["O", "2i", 0.0367, 0.1369, 0.5546], ["O", "2i", 0.0422, 0.8739, 0.2523], ["O", "2i", 0.1005, 0.6342, 0.9404], ["O", "2i", 0.1034, 0.3764, 0.6574], ["O", "2i", 0.1302, 0.1431, 0.3436], ["O", "2i", 0.1462, 0.8877, 0.0629], ["O", "2i", 0.193, 0.6235, 0.7494], ["O", "2i", 0.2053, 0.3842, 0.4365], ["O", "2i", 0.2638, 0.8731, 0.8429], ["O", "2i", 0.2775, 0.6142, 0.5593], ["O", "2i", 0.3094, 0.3725, 0.2471], ["O", "2i", 0.3401, 0.113, 0.9437], ["O", "2i", 0.359, 0.8961, 0.643], ["O", "2i", 0.4217, 0.364, 0.0563], ["O", "2i", 0.4238, 0.1251, 0.7506], ["O", "2i", 0.4747, 0.8575, 0.441], ["O", "2i", 0.4882, 0.6059, 0.1558]], "relaxed_in": "r²SCAN", "starting_structure": "a calculated one from the Materials Project"}, "ground_state": {"method": "r²SCAN", "program": "our DFT code", "energy_above_hull_meV_per_atom": 0, "magnetic_order": "none"}, "notes_on_the_results": {"notes": ["The band edges are HSE06's, by our DFT code, 4.9 eV apart. Aligned by the mean electrostatic potential, HSE06's valence-band top lies 0.77 eV below r²SCAN's, and its conduction-band bottom 0.33 eV above r²SCAN's, whose gap is 3.84 eV with the supercell's settings. Unless it is said below, a deep level stays put while those edges move, so its depth changes by that edge's shift.", "The defect's levels aren't settled, since at a charge of +3, −1, −3 and −4 a run didn't finish or didn't settle.", "The study goes on without counting those runs of the defect, so none of the numbers below is settled. As the Fermi level rises through the gap, the defect's charge goes from +3 to +1, then 0, then −1, then −3, then −5. (+3/+1) lies 1.16 eV above the valence-band top and 3.78 eV below the conduction-band bottom. It takes more than one electron at once, but there the charge +2 lies 0.01 eV higher, so near that a negative U isn't shown. (+1/0) lies 1.26 eV above the valence-band top and 3.68 eV below the conduction-band bottom. (0/−1) lies 1.91 eV above the valence-band top and 3.03 eV below the conduction-band bottom. (−1/−3) lies 2.95 eV above the valence-band top and 1.99 eV below the conduction-band bottom. It takes more than one electron at once (negative U), and there the charge −2 lies 0.41 eV higher. (−3/−5) lies 3.75 eV above the valence-band top and 1.19 eV below the conduction-band bottom. It takes more than one electron at once, but there the charge −4 lies 0.09 eV higher, so near that a negative U isn't shown.", "At a charge of −5, its 6 nearest O (at first 1.89 to 2.16 Å away) move about 0.2 Å outwards. At a charge of −3, one Li atom nearby moves 3.0 Å, into the empty site, and then has 5 O at 1.83 to 2.06 Å, and two O have formed a bond of 1.54 Å. At a charge of −1, one O atom nearby moves 1.7 Å, into the empty site, and then has 2 O at 1.48 Å. At a charge of 0, with one unpaired electron and 94% of the atoms' spin on three O, one O atom nearby moves 1.6 Å, into the empty site, and then has 2 O at 1.36 Å. At a charge of +1, with two unpaired electrons and 83% of the atoms' spin on four O, one O atom nearby moves 1.8 Å, and then has 1 O at 1.38 Å, while one other O atom moves 1.4 Å, and 4 atoms have between them formed 2 O–O bonds of 1.35 to 1.38 Å.", "Formation energy, not settled: 3.65 eV with the Fermi level in mid-gap (0.64 eV at the valence-band top and −5.17 eV at the conduction-band bottom), under the conditions of growth that favour the defect most, with a chemical potential, counted from the element at 0 K, of −9.48 eV for Nb, in equilibrium with O₂ gas at 1000 K and 1 bar and solid Li₂O from the Materials Project. Under the conditions that favour it least, it costs 9.18 eV more. Where the energy is below zero, the defect would form until it had moved the Fermi level.", "At a charge of −3 the defect can capture a hole from the valence-band top, which frees 2.54 eV. Its luminescence isn't settled, since its levels aren't, so these numbers are only for information. The atoms then rearrange, by 12.5 amu^½ Å in mass-weighted distance, and give 1.30 eV to phonons, so the emission peaks at 1.24 eV. Of that relaxation, 0.24 eV is the correction for the cell's size, mostly for the ions' polarisation beyond it. The motion and its forces are only those within the cell. An atom moves by 1.5 Å or more, so that distance is too long if a like site lies nearer. By the forces that set off that motion, the phonons' mean energy is 39 meV, and so the Huang–Rhys factor is 34. That makes the band 0.53 eV wide at half its height in the cold, and 0.66 eV at 300 K. The two states' parabolas cross 0.30 eV up, which is the classical barrier to capture without light. Any error in HSE06's gap passes into these energies. This capture is at the level (−2/−3), 2.54 eV above the valence-band top and 2.40 eV below the conduction-band bottom. That isn't among the levels above, since the state at a charge of −2 misses being stable by 0.41 eV where it comes nearest. In that state, with one unpaired electron and 86% of the atoms' spin on two O, one O atom nearby moves 1.2 Å towards the site, and then has 1 O at 1.46 Å.", "At a charge of +3, −1, −3 and −4 at least one starting structure didn't settle, or rearranged the whole cell, and is left out. It didn't settle on every site, so a lower one may have been missed. At a charge of −3 or above, the vacancy's holes can bond the anions around it in many ways. So further starting structures brought those anions together, or moved one towards the empty site. The most promising new structures, if any, were also relaxed in r²SCAN, and count where it finds them clearly lower. A still lower one isn't ruled out. At a charge of −5 the correction for the cell's size is 2.9 eV. It takes the charge as a point, and hasn't been tested here at so high a charge, so what rests on that state is less sure than usual.", "Each charge's spin was chosen at a k-point that splits degenerate levels, and in PBEsol unless another came close there, so a higher one may be the true one. At a charge of −3 it has in effect become Li on Nb's site beside a vacancy of Li. No barrier to that change was calculated, so a plain vacancy may persist, with other levels. Only the nearest neighbours are listed, so longer bonds may be left out."], "on_the_method": {"known_error": "This sort of defect wasn't checked systematically, but donors' levels deeper than 0.1 eV were 0.4 eV from measured ones on average, and anion vacancies' 0.6 eV; formation energies were 0.5 eV off for Schottky and Frenkel pairs, nearly all in halides, and a like calculation of neutral oxygen vacancies was 0.8 eV off."}}, "run_times": {"this_property": ["Our DFT code, r²SCAN single point (76 atoms, 16 k-points): 25 s on 4 vCPUs (Intel Xeon 6975P-C).", "Our DFT code, HSE06 single point with band energies (76 atoms, 12 k-points, bands at 3 k-points): 5.0 min on 32 vCPUs (Intel Xeon).", "Our DFT code, r²SCAN single point with band energies (76 atoms, 30 k-points, bands at 4 k-points): 11 s on 16 vCPUs (AMD EPYC).", "Our DFT code, r²SCAN DFPT Γ-point phonons, permittivity and Born charges with their ground state (76 atoms, 16 k-points, further k-points of its own for the field's response): 13 s on one H100 GPU.", "pydefect, finite-size charge corrections, 93 runs: 2 to 5 s each on 4 vCPUs, summing to 4.4 min.", "Its runs, timed or not, include those on the perfect crystal, and any on an element, but not those behind its hull of competing phases."]}}